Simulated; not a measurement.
{"formula": "CdIn4As4S", "space_group": "R3m", "property": "orbital make-up of the electronic states", "method": {"name": "r²SCAN+rVV10, with Löwdin's projections of the states", "program": "our DFT code", "known_error": "In our tests on 61 crystals, our DFT code and VASP agreed within 0.05 eV on a centre and 1 point on a share nine times in ten, but another choice of orbitals often changes a share by 10 to 60% of itself, and typically moves a centre by 0.1 eV, or by 0.3 for an early metal's d and 0.7 for a metal's p."}, "notes": ["Our DFT code projects the states on free atoms' orbitals, made orthogonal by Löwdin's method, and our own script averages over energy, so counts and shares are approximate.", "A shell's centre is the mean energy of the middle 80% of its filled states, over all its element's atoms, and its marks are the means around their 10% and 90% points. Its count includes its share of the bonds, so a formally empty shell has one too.", "In our tests against measurement (in arXiv:1505.05245 and arXiv:2007.11150), r²SCAN put the d states of Zn and Cd 1.6 to 3.2 eV too high.", "Energies are from the valence-band top, and states are counted down to −17 eV. A shell may have gaps between its marks, so its centre is a mean and needn't be a level. Weight in a distant band can pull a mark far out, and the centre too.", "The shares of the highest filled and the lowest empty state are means over any states that are degenerate with them. Those within 0.3 eV can differ, since a flatter band nearby can outweigh that state.", "The rest of the states lies in shells that aren't named, such as most elements' outer s, or in no orbital, as between the atoms. Most metals' empty p shells aren't projected on, so their neighbours' counts and shares take in part of that weight.", "These states are calculated without spin–orbit coupling, which would split In 5p."], "caution": "Some of these results are doubtful; see the notes after them.", "structure": {"cell": {"a": 4.275, "c": 52.262}, "sites": [["Cd", "3a", 0, 0, 0], ["In", "3a", 0, 0, 0.1996], ["In", "3a", 0, 0, 0.3983], ["In", "3a", 0, 0, 0.6003], ["In", "3a", 0, 0, 0.7988], ["As", "3a", 0, 0, 0.1489], ["As", "3a", 0, 0, 0.5496], ["As", "3a", 0, 0, 0.7481], ["As", "3a", 0, 0, 0.9504], ["S", "3a", 0, 0, 0.3504]], "relaxed_in": "r²SCAN+rVV10", "starting_structure": "a calculated one from the Materials Project"}, "values": {"filled_shells": {"Cd 4d": {"electrons_per_atom": 10.0, "centre_eV": -8.6, "lower_mark_eV": -8.8, "upper_mark_eV": -8.4}, "In 5s": {"electrons_per_atom": 1.0, "centre_eV": -6.03, "lower_mark_eV": -11.2, "upper_mark_eV": -3.3}, "In 5p": {"electrons_per_atom": 1.7, "centre_eV": null, "lower_mark_eV": null, "upper_mark_eV": -1.3}, "As 4s": {"electrons_per_atom": 1.5, "centre_eV": -10.67, "lower_mark_eV": -12.4, "upper_mark_eV": -7.0}, "As 4p": {"electrons_per_atom": 3.8, "centre_eV": -2.57, "lower_mark_eV": -5.6, "upper_mark_eV": -0.9}, "S 3p": {"electrons_per_atom": 5.0, "centre_eV": -3.3, "lower_mark_eV": -5.7, "upper_mark_eV": -1.8}}, "shares_within_0.3_eV_of_the_valence_band_top_percent": {"As 4p": 82, "In 5p": 13, "S 3p": 2, "the rest": 2}, "shares_within_0.3_eV_of_the_conduction_band_bottom_percent": {"In 5s": 38, "As 4s": 23, "As 4p": 13, "In 5p": 3, "S 3p": 2, "the rest": 21}, "shares_of_the_highest_filled_state_percent": {"As 4p": 86, "In 5p": 11, "S 3p": 1, "the rest": 2}, "shares_of_the_lowest_empty_state_percent": {"In 5s": 46, "As 4s": 28, "As 4p": 2, "the rest": 23}}, "ground_state": {"method": "r²SCAN+rVV10", "program": "our DFT code", "energy_above_hull_meV_per_atom": 13, "magnetic_order": "none"}, "notes_on_the_results": {"notes": ["Part of In 5p lies far down, among the s bands, which pull its lower mark down to −11.1 eV, and can pull its centre too, which comes out at −4.37 eV, so neither is given as a value.", "At the conduction-band bottom the band is so light that few k-points lie near it, so the shares within 0.3 eV of it may be off by 10 points.", "The remaining notes are on the crystal's structure and ground state.", "In r²SCAN+rVV10, a gap as narrow as this crystal's is often half the real one, or less."]}, "run_times": {"this_property": ["Our DFT code, r²SCAN+rVV10 single point with density of states (10 atoms, 8×8×8 k-mesh, 15×15×15 k-mesh for the density of states): 76 s on 16 vCPUs (AMD EPYC)."]}}